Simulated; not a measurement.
{"step": "Mo(CH3NCH2)(N(CH3)2)* → Mo(N(CH3)2)* + CH3NCH2*", "face": "Mo₅Si₃(110)", "about": "Part of a network of reactions for the thermal atomic layer deposition of Mo5Si3 on itself. The slab was cut from the crystal at rev-vdW-DF2's lattice (a = 9.661, c = 4.905 Å), and is 6.8 Å thick, with its lowest 39% of atoms held and Si outermost. In rev-vdW-DF2 it had the lowest surface energy of 18 endings of 3 low-index faces that aren't polar, each in its smallest cell, at chemical potentials midway between those of the film's equilibria with its two neighbouring solids. In rev-vdW-DF2's tests of this slab with Cl, CO and an adatom, a finer k-mesh than the energies' moved an energy of adsorption by up to 0.01 eV (0.7%), a wider cell (where the site was the same) by 0.010 eV (0.5%), and more held layers by 0.11 eV (5.8%), where the percentages are of those energies' mean size.", "method": "Plane-wave PAW DFT in our DFT code. rev-vdW-DF2 made the structures and vibrations, from starts that learned potentials proposed, and r²SCAN+rVV10, optB88-vdW and RPBE are single points on those structures. optB88-vdW is close kin to rev-vdW-DF2, so their agreement shows little, and RPBE has no dispersion, so it binds large fragments too weakly. A star marks what is adsorbed. Each fragment is alone in its cell on a clean face, where a film that grows is crowded and rough. Energies are electronic, with no zero-point energy unless they say so. The slab is Mo30Si24, with its lowest 21 atoms held, in a cell of 1.01 nm² by 25 Å, with a dipole correction. Its k-mesh is 2×2 shifted for structures and 3×3 for energies, which are extrapolated from a Gaussian smearing of 0.2 eV. Each energy had a search for lower electronic states. rev-vdW-DF2's also tested for a magnet, and the other methods have spin only where it found one. Wavenumbers are with the slab held still, so by the reduced mass the stretch of a bond to one of its atoms is too low, by up to about half where that atom is much the lighter. Reactants and products are each at their lowest found, and apart, from runs that aren't among those timed here. Atoms count as bonded within 1.22 times the sum of their covalent radii plus 0.1 Å, and hollows of different stacking aren't told apart.", "search": "The learned potential PET-MAD began 18 scans and 40 guesses with the bonds half made, and refined the lowest, which it also tried at 24 other places. Another learned potential climbed from 32 copies of the lowest tops. DFT tried 3 of the lowest paths, and a lower one may exist. Moves between sites and conformers are taken to be faster than the step. One calculator jumped between all these structures, which is the likely cause of any warning on its trajectory's energy.", "known_errors": ["Against 15 barriers of small molecules on Ru, Rh, Ir and NiAl, derived from measurements (three are those of functionals that match molecular beams, one of them RPBE), the mean absolute error was 0.41 eV (46% of the mean size) in rev-vdW-DF2, 0.50 (55%) in r²SCAN+rVV10, 0.35 (39%) in optB88-vdW and 0.16 (18%) in RPBE. On average rev-vdW-DF2 put the 7 from the gas 0.56 eV (77%) too low, the 5 splittings on the surface 0.29 eV (31%) too low and the 3 recombinations 0.28 eV (22%) too high. In rev-vdW-DF2, 29 differences between them of over 0.2 eV (0.87 on average) were 58% off, and 86% had the right sign. So rev-vdW-DF2 missed our pass mark (0.2 eV and 25%, with differences under 50% off and 85% right in sign). RPBE met it. Trends between faces are barely tested. No measured case had a halogen, a precursor or a large ligand, or was on Mo or a silicide.", "In all 26 whole reactions that were checked against tabulated enthalpies (of metal halides, carbonyls and RuO₄), all four methods put the way from the gaseous precursor to the film too far uphill, by a mean 1.6 to 1.9 eV a molecule (47% to 57% of the mean size). Their spread doesn't show this error, and how it's shared among the steps is unknown.", "A random 162 steps were searched again on PET-MAD alone, about three times as hard and from another seed. In rev-vdW-DF2 its top was over 0.1 eV lower (about 14% of a typical barrier) in 24, and that much higher in 11. Only 10 of the lower ones were converged saddles that lead to the products, and those were at most 0.5 eV lower.", "As a test of the program alone, VASP made r²SCAN+rVV10 single points on the same structures for 1099 steps of smaller fragments without spin. Its barriers differed from our DFT code's by a mean 0.004 eV (0.6% of their mean size), and by at most 0.03."], "outcome": "The top is a saddle that was converged on DFT's forces, with a negative curvature along its mode. DFT relaxations from its two sides gave the structures before and after it. Those could stop at 0.05 eV/Å, so either may be a shelf and no true minimum.", "top_above_the_reactants_eV": {"r²SCAN+rVV10": 1.04, "optB88-vdW": 1.03, "RPBE": 0.97}, "reaction_energy_eV": {"rev-vdW-DF2": -0.23, "r²SCAN+rVV10": -0.32, "optB88-vdW": -0.23, "RPBE": -0.38, "range": "0.15 eV, 52% of their mean size (0.09 eV without RPBE)", "signs": "agree"}, "rates": {"about": "By transition-state theory, at kT/h over the highest in free energy of the top and the two sides, with no tunnelling, diffusion or count of equivalent paths. Where two fragments meet, a constant is per site, and is to be multiplied by both coverages. The adsorbate's atoms vibrate harmonically on a rigid slab, with imaginary modes and those under 50 cm⁻¹ raised to that, which understates the entropy of what is loosely bound.", "°C": [200, 300, 400], "forward": {"rev-vdW-DF2_zero_point_change_to_the_top_eV": -0.02, "rev-vdW-DF2_prefactor_over_the_top_at_300_°C_per_s": "1.2e+13", "log10_rate_constant_per_s": {"rev-vdW-DF2": [2.5, 4.4, 5.7], "r²SCAN+rVV10": [2.2, 4.1, 5.5], "optB88-vdW": [2.3, 4.2, 5.6], "RPBE": [2.9, 4.8, 6.0], "range": [0.7, 0.7, 0.5], "range_without_RPBE": [0.3, 0.3, 0.2]}}, "backward": {"rev-vdW-DF2_zero_point_change_to_the_top_eV": -0.05, "rev-vdW-DF2_prefactor_over_the_top_at_300_°C_per_s": "1.3e+13", "log10_rate_constant_per_s": {"rev-vdW-DF2": [0.3, 2.6, 4.2], "r²SCAN+rVV10": [-1.0, 1.5, 3.3], "optB88-vdW": [0.1, 2.4, 4.1], "RPBE": [-0.9, 1.6, 3.4], "range": [1.3, 1.1, 0.9], "range_without_RPBE": [1.3, 1.1, 0.9]}}}, "in_rev-vdW-DF2": {"apart": {"Mo(CH3NCH2)(N(CH3)2)*": "Mo to 3 Mo and 3 Si; C to 1 Mo; N to 1 Mo", "Mo(N(CH3)2)*": "Mo to 3 Mo and 3 Si", "CH3NCH2*": "C to 1 Si; N to 2 Mo"}, "along_the_path": {"before": {"eV_against_the_top_on_the_structures_mesh": -0.94, "parting_Mo1–N5_Å": 2.16, "bonded": "Mo to 3 Mo and 3 Si; C to 1 Mo; N to 1 Mo"}, "top": {"eV_against_the_top_on_the_structures_mesh": 0.0, "parting_Mo1–N5_Å": 2.66, "bonded": "Mo to 3 Mo and 3 Si; C to 1 Mo; N to 2 Mo"}, "after": {"eV_against_the_top_on_the_structures_mesh": -0.25, "parting_Mo1–N5_Å": 3.33, "bonded": "Mo to 3 Mo and 3 Si; C to 1 Mo; N to 2 Mo"}}, "at_the_top": {"bonds_to_the_slab_Å": {"Mo1–Si(s)": [2.43, 2.46, 2.46], "Mo1–Mo(s)": [3.04, 3.07, 3.09], "C2–Mo(s)": [2.27], "N5–Mo(s)": [2.14, 2.46]}, "own_bonds_Å": {"C2–N5": 1.41, "N5–C6": 1.49, "Mo1–N14": 1.96, "C10–N14": 1.45, "N14–C15": 1.46}, "bader_charge_e": -0.23, "bader_charges_e": {"Mo1": 0.68, "C2": 0.14, "N5": -1.09, "C6": 0.28, "C10": 0.33, "N14": -1.06, "C15": 0.33}, "work_function_eV": {"clean": 4.92, "with_it": 3.76}, "d_band_centre_of_the_bonded_atoms_when_clean_eV": -0.34, "largest_move_of_a_slab_atom_Å": 0.18, "wavenumbers_cm-1": "193i 37 63 75 103 128 144 147 154 188 204 227 255 260 293 304 333 363 538 542 677 885 928 933 1026 1045 1048 1070 1094 1133 1150 1188 1224 1367 1379 1402 1403 1413 1416 1426 1430 1432 1445 2868 2875 2902 2914 2914 2919 2980 3002 3016 3018 3028", "structure_Å": "Mo1 0.00 0.00 0.89; C2 -2.92 -0.71 1.24; H3 -2.11 -1.45 1.19; H4 -3.58 -0.86 2.11; N5 -2.59 0.63 0.99; C6 -3.19 1.54 2.00; H7 -4.29 1.45 1.98; H8 -2.82 1.25 3.00; H9 -2.92 2.58 1.79; C10 -0.18 -1.82 3.31; H11 -0.73 -2.41 2.57; H12 0.70 -2.41 3.63; H13 -0.83 -1.66 4.20; N14 0.26 -0.55 2.76; C15 1.05 0.23 3.70; H16 0.48 0.42 4.63; H17 1.34 1.19 3.26; H18 1.97 -0.33 3.98; Mo(s) 0.59 0.70 -2.06; Si(s) -1.00 -1.16 -1.03; Mo(s) 1.63 -1.80 -0.99; Mo(s) -1.98 1.48 -0.88; Si(s) 2.20 0.61 0.06; Si(s) 0.42 2.28 0.08; Mo(s) -3.78 -0.50 -0.85"}}, "run_times": ["a search for a fragment's poses with the learned potential PET-MAD (72 atoms): 971 s on 16 vCPUs (Intel Xeon).", "a search for a step's saddles with the learned potential PET-MAD (72 atoms): 1,106 s on 16 vCPUs (Intel Xeon).", "rev-vdW-DF2 search for a saddle and its ends in our DFT code, with the learned potential PET-MAD choosing the steps, 2 runs (72 atoms): 430 to 1,623 s each on 16 vCPUs (Intel Xeon).", "rev-vdW-DF2 relaxation of a slab in our DFT code (54 atoms): 20 s on 16 vCPUs (AMD EPYC).", "rev-vdW-DF2 single point on a slab in our DFT code, with a search for lower electronic states, 3 runs (54 to 72 atoms): 17 to 435 s each on 16 vCPUs (AMD EPYC, Intel Xeon).", "r²SCAN+rVV10 single point on a slab in our DFT code, with a search for lower electronic states, 2 runs (54 to 72 atoms): 51 to 158 s each on 16 vCPUs (AMD EPYC, Intel Xeon).", "optB88-vdW single point on a slab in our DFT code, with a search for lower electronic states, 2 runs (54 to 72 atoms): 41 to 63 s each on 16 vCPUs (Intel Xeon).", "RPBE single point on a slab in our DFT code, with a search for lower electronic states, 2 runs (54 to 72 atoms): 38 to 41 s each on 16 vCPUs (AMD EPYC, Intel Xeon).", "searches for saddles and their ends with a learned potential, and not DFT (72 atoms): 29 s on one shared H100.", "rev-vdW-DF2 force constants of an adsorbate by finite differences in our DFT code, 3 runs (72 atoms): 390 to 760 s each on 16 vCPUs (AMD EPYC, Intel Xeon)."]}